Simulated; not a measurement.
{"formula": "UNiGa", "space_group": "P-62m", "property": "altermagnetism and spin splitting", "method": {"name": "r²SCAN", "program": "dft", "known_error": "Its classing of a given order agreed with a second analysis for all 137 antiferromagnets in our tests, so it is as sure as the calculated order and structure."}, "notes": ["These values belong to the calculated collinear order, which may well not be the real one, and another order would have others.", "The values leave out spin–orbit coupling.", "The remaining notes are on the crystal's structure and ground state.", "A partly filled 5f shell has several states in r²SCAN, and a calculation can end in one that is up to 0.1 eV per atom above the lowest, with another gap and another ranking of the magnetic orders. In our tests, r²SCAN's volumes for metals with moments on uranium ran from 4% too small to 7% too large.", "The moments on uranium are the spins alone, without the orbital moment, which opposes the spin and is usually as large or larger. The real moments on uranium, and their order, may be quite different, and in many such metals they vanish.", "DFT can miss strong correlation in the 5f bands of uranium, so the real states at the Fermi level may be quite different.", "r²SCAN can give a metal moments that are too large, or that the real one lacks, and can choose the wrong order."], "caution": "The crystal's structure or ground state is in some doubt; see the notes after the results.", "values": {"is_altermagnet": false, "largest_spin_moment_within_a_sphere_μB": 1.95}, "structure": {"cell": {"a": 6.742, "c": 3.962}, "sites": [["U", "3f", 0.4287, 0, 0], ["Ni", "1a", 0, 0, 0], ["Ni", "2d", "1/3", "2/3", 0.5], ["Ga", "3g", 0.7656, 0, 0.5]], "relaxed_in": "r²SCAN", "starting_structure": "a measured one from the Crystallography Open Database"}, "ground_state": {"method": "r²SCAN", "program": "dft", "energy_above_hull_meV_per_atom": 0, "magnetic_order": "antiferromagnetic"}, "notes_on_the_results": {"notes": ["In the calculated order, spins are opposed in 2/3 of the U–U pairs at 3.47 Å and in all at 3.96 Å. The real crystal's pattern can be another.", "It isn't an altermagnet, since a translation takes one spin's atoms to the other's, which makes the two spins' bands the same at every k-point. None of the orders that were searched is one.", "The remaining notes are on the crystal's structure and ground state.", "In its magnetic order, a distortion strains the crystal by up to 0.4% and shifts atoms by up to 0.03 Å, which is averaged out in the structure that is given.", "Spin–orbit coupling takes the ground state's density of states at the Fermi level from 0.51 to 0.76 per eV per atom. So large a change may come from a sharp peak, and is then unreliable."]}}